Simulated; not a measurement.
{"formula": "K2AuBr7", "space_group": "I4/mmm", "property": "refractive index and optical absorption", "method": {"name": "r²SCAN+rVV10 by independent particles, moved to HSE06's gap, without excitons, local fields, phonons or spin–orbit coupling", "program": "dft", "known_error": "In our tests on 54 crystals with direct gaps over 1.2 eV, it missed the refractive index measured below the gap by 3% on average, while Abbe numbers were about a quarter too high, and absorption near the edge was often only half the measured."}, "notes": ["If p, d or f levels of Au form a band edge, spin–orbit coupling mixes them, which can shrink the spread between polarisations.", "The onsets share the error of HSE06's gap. In our one test on a compound with trivalent Cu, Ag or Au, the mixed-valent AgO, HSE06's gap was a few tenths of an eV narrower than the measured one, though it often overstates other metals' gaps between d levels.", "Coordinates of k are in the reciprocal axes of the conventional cell.", "The remaining notes are on the crystal's structure and ground state.", "In our tests on compounds of Rh, Ir, Pd, Pt or Au with oxygen or a halogen, the gap in r²SCAN+rVV10 was typically 30 to 50% narrower than HSE06's, which may itself be too wide."], "structure": {"cell": {"a": 7.899, "c": 11.1}, "sites": [["K", "4d", 0, 0.5, 0.25], ["Au", "2a", 0, 0, 0], ["Br", "2b", 0, 0, 0.5], ["Br", "4e", 0, 0, 0.2705], ["Br", "8h", 0.2204, 0.2204, 0]], "relaxed_in": "r²SCAN+rVV10", "starting_structure": "a calculated one from the Alexandria database"}, "values": {"refractive_index_at_long_wavelengths": 2.49, "electronic_permittivity": 6.19, "refractive_index_at_589_nm": 3.52, "refractive_index_at_589_nm_by_polarisation": {"across c": 3.55, "along c": 3.54}, "birefringence_at_long_wavelengths": 0.287, "birefringence_at_589_nm": 0.015, "abbe_number": null, "onset_of_direct_absorption_at_1_per_μm_eV": 1.92, "onset_above_band_gap_eV": 0.17, "onset_of_direct_absorption_at_10_per_μm_eV": 2.0, "direct_absorption_at_589_nm_per_μm": 13, "efficiency_of_an_ideal_solar_cell_0.5_μm_thick_by_direct_absorption_percent": 21.8}, "ground_state": {"method": "r²SCAN+rVV10", "program": "dft", "energy_above_hull_meV_per_atom": 72, "magnetic_order": "none"}, "notes_on_the_results": {"notes": ["Every transition is moved up by 0.58 eV, which makes the least direct gap 1.92 eV, as in HSE06. The band gap in HSE06 is 1.75 eV, and without phonons nothing is absorbed between the two.", "The transition across r²SCAN+rVV10's least direct gap, at the zone-boundary point k = (0.5, 0.5, 0), is allowed: its Kane energy 2|p|²/m is 2.26 eV, as a mean over polarisations (3.4 across c and 0.00 along c). Another strong transition lies only 0.13 eV higher, and isn't counted.", "Some polarisation reaches 1 per μm at 1.92 eV, and at 2.46 eV all of them do, a spread of 0.54 eV. By axis, it is first reached at 1.92 eV across c and 2.46 eV along c.", "Up to 9 eV, the mean ε₂, smoothed by 0.1 eV, has peaks of 14 at 2.7 eV, 3.3 at 4.2 eV, 1.7 at 6.4 eV and 4.5 at 8.5 eV.", "Light of 589 nm lies above the direct gap, so the index there is the real part of a complex one, which we haven't tested and which can change fast with the wavelength. The mean index doesn't rise from 656 nm to 486, where it is 3.44 and 3.18, so it has no Abbe number.", "Sunlight (AM1.5G) offers 21.1 mA/cm² above the band gap of 1.75 eV, of which a film 500 nm thick on a mirror, with no reflection at its front, absorbs 16.4 by direct transitions. With only the radiative loss of a perfect absorber with that gap, a film's efficiency would be 21.8%.", "In hindsight, the test on AgO probably shows no error of HSE06's."]}, "run_times": {"this_property": ["HSE06 single point with band energies (10 atoms, 75 k-points, bands at 6 k-points): 33 s on 16 vCPUs (Intel Xeon).", "r²SCAN+rVV10 single point with independent-particle optics (10 atoms, 75 k-points, 103 bands, k·p interpolation between the k-points): 50 s on 4 vCPUs (Intel Xeon).", "r²SCAN+rVV10 single point with independent-particle optics (10 atoms, 75 k-points, 1 k-point for the optics, 18 empty bands): 40 s on 4 vCPUs (Intel Xeon).", "Together these used 15 vCPU-minutes."]}}